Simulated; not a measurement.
{"formula": "YZrCo6B4", "space_group": "Pmmm", "property": "Bader charges", "method": {"name": "r²SCAN, with Bader's analysis of the density", "program": "our DFT code", "known_error": "In our tests on over 100 crystals, our DFT code's and VASP's mean charges of an element differed by 0.01 e in the median, and by about 0.3 e at most, in perchlorates, where our DFT code's match a calculation with all the electrons."}, "notes": ["A Bader charge is not an oxidation state: in a salt it's usually smaller, and in an alloy it also counts how the atoms share the space.", "Our own script averages the atoms' charges, and gives any maximum of the density on a bond between two like atoms of a non-metal or metalloid to those atoms.", "Electrons between the atoms, as in an electride, count as an atom's unless the density has a maximum there.", "The remaining notes are on the crystal's structure and ground state.", "r²SCAN puts the magnetic metals Cr, Fe and Co too low in energy beside many of their compounds, so one that has been made can seem unstable, most of all where that element is among its competing phases.", "r²SCAN can give a metal moments that are too large, or that the real one lacks, and can choose the wrong order."], "caution": "The crystal's structure or ground state is in some doubt; see the notes after the results.", "structure": {"cell": {"a": 2.936, "b": 4.972, "c": 8.617}, "sites": [["Y", "1a", 0, 0, 0], ["Zr", "1g", 0, 0.5, 0.5], ["Co", "1d", 0.5, 0, 0.5], ["Co", "1f", 0.5, 0.5, 0], ["Co", "4v", 0.5, 0.2531, 0.2553], ["B", "2q", 0, 0, 0.335], ["B", "2r", 0, 0.5, 0.1685]], "relaxed_in": "r²SCAN", "starting_structure": "a calculated one, made by putting other elements into a structure from the Materials Project or the Crystallography Open Database and relaxing it with the learned potential PET-OMat"}, "values": {"mean_charges_e": {"Y": 1.62, "Zr": 1.65, "Co": -0.22, "B": -0.48}, "mean_basin_volumes_Å3": {"Y": 13.0, "Zr": 12.7, "Co": 11.1, "B": 8.3}}, "ground_state": {"method": "r²SCAN", "program": "our DFT code", "energy_above_hull_meV_per_atom": 44, "magnetic_order": "ferrimagnetic", "kind_of_order_is_decided_in_this_method": false}, "notes_on_the_results": {"notes": ["The remaining notes are on the crystal's structure and ground state.", "The magnetic order is undecided, since the lowest states are too close to rank with confidence."]}, "run_times": {"this_property": ["Our DFT code, r²SCAN single point with Bader charges (12 atoms, 780 k-points, spin-polarised): 1.8 min on 16 vCPUs (AMD EPYC)."]}}